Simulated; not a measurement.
{"formula": "SrCoZn3", "space_group": "Pm-3m", "property": "altermagnetism and spin splitting", "method": {"name": "r²SCAN", "program": "dft", "known_error": "Its classing of a given order agreed with a second analysis for all 137 antiferromagnets in our tests, so it is as sure as the calculated order and structure."}, "notes": ["In the calculated order, spins are opposed in all of the Co–Co pairs at 4.63 Å and in none at 6.55 Å. The real crystal's pattern can be another.", "The remaining notes are on the crystal's structure and ground state.", "r²SCAN puts the magnetic metals Cr, Fe and Co too low in energy beside many of their compounds, so one that has been made can seem unstable, most of all where that element is among its competing phases."], "caution": "The crystal's structure or ground state is in some doubt; see the notes after the results.", "values": {"is_altermagnet": false, "largest_spin_moment_within_a_sphere_μB": 1.07}, "structure": {"cell": {"a": 4.634}, "sites": [["Sr", "1a", 0, 0, 0], ["Co", "1b", 0.5, 0.5, 0.5], ["Zn", "3c", 0, 0.5, 0.5]], "relaxed_in": "r²SCAN", "starting_structure": "a calculated one from the Alexandria database"}, "ground_state": {"method": "r²SCAN", "program": "dft", "energy_above_hull_meV_per_atom": 126, "magnetic_order": "antiferromagnetic"}, "notes_on_the_results": {"notes": ["It isn't an altermagnet, since a translation takes one spin's atoms to the other's, which makes the two spins' bands the same at every k-point. None of the orders that were searched is one.", "The remaining notes are on the crystal's structure and ground state.", "Only some starts reach its moments, and DFT often gives such a metal moments that the real one lacks, so this one's may not be real."]}}